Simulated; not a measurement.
{"formula": "Sb4As2Se3", "space_group": "C2/m", "property": "point defect", "of": {"defect": "As vacancy"}, "method": {"name": "r²SCAN+rVV10 supercell at one k-point, searched from several starting structures in PBEsol, corrected for its size, and set against HSE06's band edges", "program": "VASP 6.6.1, with our DFT code for the band edges and the permittivity, and pydefect 0.10.1 for the correction", "known_error": "Seven anion vacancies' levels were 0.6 eV from measured ones on average; formation energies were 0.5 eV off for Schottky and Frenkel pairs, nearly all in halides, and a like calculation of neutral oxygen vacancies was 0.8 eV off; those tests had no host whose gap r²SCAN closes."}, "caution": "Some of these results are doubtful; see the notes after them.", "structure": {"cell": {"a": 14.017, "b": 3.977, "c": 10.52, "beta": 121.88}, "sites": [["Sb", "4i", 0.184, 0, 0.32], ["Sb", "4i", 0.3969, 0, 0.1053], ["As", "4i", 0.4042, 0, 0.5988], ["Se", "2a", 0, 0, 0], ["Se", "4i", 0.1896, 0, 0.8053]], "relaxed_in": "r²SCAN+rVV10", "starting_structure": "a calculated one from the Alexandria database"}, "values": {"stable_charges": [1, 0], "further_charges_may_be_stable": true, "transition_levels": [{"charges": "+1/0", "above_valence_band_eV": 0.07, "below_conduction_band_eV": 0.0, "kind": "shallow donor"}], "formation_energy_with_fermi_level_at_valence_band_top_eV": {"+3": 1.12, "+1": 0.85, "0": 0.92}, "formation_energy_with_fermi_level_in_mid_gap_eV": 0.89, "growth_for_these_energies": {"favours_the_defect": "most", "chemical_potentials_from_elements_at_0_K_eV": {"As": -0.02}, "in_equilibrium_with": ["the phases into which the crystal would decompose, in its place", "elemental Sb", "solid SbAs from the Materials Project"]}}, "ground_state": {"method": "r²SCAN+rVV10", "program": "our DFT code", "energy_above_hull_meV_per_atom": 76, "magnetic_order": "none"}, "notes_on_the_results": {"notes": ["Charges from +3 to +1 were calculated, in a supercell of 54 atoms whose images lie 10.8 Å apart. There, at one mean-value k-point, away from Γ, VASP relaxed seven defect structures with PBEsol, and then, with r²SCAN+rVV10, the best at each charge that the defect held. A relaxation stops, often at its first step in the second functional, once it is predicted to gain under 4 meV more in the first or 8 meV in the second, and that gain is counted. One that runs out of steps may have up to 50 meV left. The size correction (after Kumagai and Oba) uses a static permittivity taken as 80 to over 200 by axis. In our DFT code's perturbation theory with r²SCAN a polar vibration is imaginary, at 70i cm⁻¹, perhaps only for want of k-points, and that vibration is taken as real and very soft. That functional gives this crystal next to no gap, so the permittivity is a rough one, from a coarse k-mesh that avoids the points of high symmetry.", "Aligned by the mean electrostatic potential, HSE06's valence-band top lies 0.07 eV below r²SCAN+rVV10's, and its conduction-band bottom 0.08 eV above r²SCAN+rVV10's, whose bands overlap by 0.08 eV with the supercell's settings. Since its bands meet or nearly do, r²SCAN+rVV10's edges needn't be the same states as HSE06's, so whatever rests on them is rough. Spin–orbit coupling is left out, and may narrow that gap by up to a few tenths of an eV. Unless it is said below, a deep level stays put while those edges move, so its depth changes by that edge's shift.", "The level (+1/0) is shallow: no supercell had that charge, and a hydrogen-like model with a calculated band mass of 0.14 free-electron masses binds it by under 0.01 eV.", "At a charge of +1, its 4 nearest Sb (at first 2.71 to 2.93 Å away) move by up to 0.4 Å outwards and 0.4 Å inwards.", "At a charge of +3 it or the atoms near it can rearrange, but the best such structure that was found misses being stable by 0.27 eV where it comes nearest: its 4 nearest Sb (at first 2.71 to 2.93 Å away) move by up to 0.3 Å outwards and 0.1 Å inwards.", "These energies put the crystal 76 meV per atom above its competing phases of other formulas, so it is taken as level with them, which narrows the chemical potentials' range or fixes them.", "No run was made at a charge of 0, so a deeper state there isn't ruled out. No run was made at a negative charge, since the search stops where PBEsol shows no level of the defect's own for more electrons, so such a state isn't ruled out. Not every starting structure settled in the search for a distortion that traps an electron at a charge of +3, so a lower state at a charge of +2 may have been missed.", "No growth is in equilibrium with so unstable a crystal. Its own atoms' chemical potentials are on average 0.08 eV higher than those that are used, and one element's may be many times that, which would shift the formation energies, but not the levels.", "The level (+1/0) lies so near the valence-band top that the charge +1 may not be stable. With so narrow a gap in r²SCAN the bands are far from parabolic, so the band mass is rough, and so is a shallow level's depth.", "The remaining notes are on the crystal's structure and ground state.", "The crystal's relaxation moved far from the starting structure.", "The ground state's bands, in r²SCAN+rVV10, touch or overlap only slightly, and that functional can close a real gap."]}, "run_times": {"this_property": ["Our DFT code, r²SCAN single point, 2 runs (9 atoms): 7 s (48 k-points) and 19 s (160 k-points) on 4 vCPUs.", "Our DFT code, r²SCAN single point (9 atoms, 400 k-points): 10 s on 16 vCPUs (Intel Xeon).", "Our DFT code, r²SCAN single point with band energies (9 atoms, 200 k-points, bands at 241 k-points): 10 s on 16 vCPUs (AMD EPYC).", "Our DFT code, r²SCAN single point with band energies, 2 runs (9 atoms, 200 k-points): 23 s (bands at 33 k-points) and 31 s (bands at 65 k-points) on 4 vCPUs (Intel Xeon 6975P-C).", "Our DFT code, HSE06 single point with band energies, 4 runs (9 atoms, 81 k-points): from 2.6 min (bands at 9 k-points) to 7.8 min (bands at 10 k-points) on 16 vCPUs, summing to 20 min.", "Our DFT code, r²SCAN single point with band energies (9 atoms, 108 k-points, bands at 4 k-points): 6 s on 16 vCPUs (Intel Xeon).", "Our DFT code, r²SCAN DFPT permittivity and Born charges with their ground state (9 atoms, 36 k-points): 8.3 min on 4 vCPUs (AMD EPYC 9R45).", "Our DFT code, r²SCAN DFPT Γ-point phonons with their ground state (9 atoms, 36 k-points): 29 min on 4 vCPUs (Intel Xeon 6975P-C).", "pydefect, finite-size charge corrections, 9 runs: 2 to 3 s each on 4 vCPUs, summing to 22 s.", "Its runs, timed or not, include those on the perfect crystal, and any on an element, but not those behind its hull of competing phases."]}}